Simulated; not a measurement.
{"material": "I4₁md NbAs(001) on P4₂/mnm MoO₂(001)", "family": "joints between two conductors", "design": {"substrate": "MoO2 P4_2/mnm", "film": "NbAs", "fit": 1}, "method": "One abrupt interface between two stoichiometric slabs in vacuum, at 0 K, with the film strained to the substrate. Indices are on the axes of each space group's standard setting. Each crystal was relaxed beforehand in r²SCAN+rVV10 in VASP. The learned potential PET-MAD ranked its faces and endings, and with D3 chose the arrangement, and but for magnetic metals and some other magnets set the film's thinning and inner displacements and each slab's far face, which DFT holds as they are. On earlier builds of our DFT code (PAW, 480 eV, dipole correction), r²SCAN+rVV10 first relaxed up to 6 Å on each side of the interface, and the same atoms of each slab alone, for up to three pairs of endings. The reported pair is the one that then had the highest work of separation less the cost of its two cuts, which is the potential's less what the bare slabs gain in DFT. The (001) of NbAs is cut with its metal outermost. Wherever its bare slab's outer plane isn't yet wholly of As, the method starts that slab again with its outer bilayer slid and turned over, so that each Nb lies over an atom of As in the next bilayer, and each As over one of Nb. The film is then joined to the substrate again. PET-MAD, with D3, tries 48 placings of the two relaxed slabs as rigid bodies, and r²SCAN+rVV10 relaxes the best. That cell ends 0.69 J/m² above the first, so the first is reported. In the reported joined cell, NbAs's outer plane is still wholly of Nb. The other bare slab is the search's own, and may not be its lowest.", "check_against_measurements": {"summary": "The works were compared with published values for 30 pairs. The 6 pairs of solid elements, whose values rest on estimated surface energies, were 0.27 J/m² off (root mean square), but the 24 of a metal on a carbide, nitride or boride, mostly measured as liquid drops and then raised by 28% (the median by which the solid metals' calculated surface energies exceed their liquids' measured surface tensions), were 1.3 J/m² too high on average, and their differences hardly beat predicting none (1.15 against 1.26 J/m²). The work functions of 41 faces, nearly all of elements, were 0.31 eV off, and 0.11 eV too low on average. Works between other compounds, and the distance, are unchecked. About a fifth of the library was added after this comparison: most of its magnets, ordered alloys and semimetals, every crystal of over 24 atoms, and those with Pr, Nd or a noble gas.", "properties": {"work of separation": {"bar": "missed, with an error in a change of 1.18 J/m², against a bar of 0.45 and 1.44 for predicting no change", "least_change_taken_as_resolved": "1.45 J/m²"}, "contact potential": {"bar": "missed, with an error in a change of 0.41 eV, against a bar of 0.30 and 0.82 for predicting no change", "least_change_taken_as_resolved": "0.45 eV"}}}, "warnings": ["MoO₂ is taken to have no magnetic order, and so has no spin here, whether or not r²SCAN would give it a moment.", "Nothing tests how far the two crystals would react in time, or whether this interface could be grown. Other faces, endings or oxygen contents can give very different values."], "caution": "Some of these results are doubtful; see the notes after them.", "substrate": {"formula": "MoO2", "space_group": "P4_2/mnm", "lattice_lengths_A": [4.912, 4.912, 2.706], "face": "(001)", "cells_in_the_ending": 1, "outer_planes_before_relaxing": "MoO₂, MoO₂ at 1.4 Å, MoO₂ at 2.7 Å", "on_the_relaxed_bare_face": "each element's outermost atom lies at a depth of 0.0 Å for O and 0.2 Å for Mo", "bare_work_function_eV": 4.28}, "film": {"formula": "NbAs", "space_group": "I4_1md", "lattice_lengths_A": [3.454, 3.454, 11.718], "face": "(001)", "cells_in_the_ending": 1, "outer_planes_before_relaxing": "Nb, As at 1.0 Å, Nb at 2.9 Å", "on_the_relaxed_bare_face": "each element's outermost atom lies at a depth of 0.0 Å for As and 1.0 Å for Nb", "note": "The lattice lengths are the unstrained crystal's, and the bare levels the strained film's.", "bare_work_function_eV": 4.47}, "fit": "2 cells of NbAs(001) on 1 of MoO₂(001), with [110] along [100], in 24.1 Å² and 43 atoms; the film is strained by +0.6% and +0.6% in the plane and −0.4% along its normal", "values": {"work_of_separation_J_per_m2": 2.43, "shortest_distance_across_A": 2.3, "contact_potential_eV": 0.2}, "standard_errors": {}, "definitions": {"work_of_separation_J_per_m2": "The energy to part the interface into two relaxed slabs, with the film still strained.", "shortest_distance_across_A": "The shortest distance between an atom of the substrate and one of the film.", "contact_potential_eV": "The film's work function less the substrate's, on the bare faces that join."}, "search": ["the learned potential PET-MAD, with D3's dispersion, relaxed 32 placings, and has a work of separation of 4.15 J/m² for this one, against its own bare slabs", "MoO₂ ends, before relaxing and in one cell of its face, in MoO₂, MoO₂ at 1.4 Å, MoO₂ at 2.7 Å", "NbAs ends, before relaxing and in one cell of its face, in Nb, As at 1.0 Å, Nb at 2.9 Å"], "other_endings": [], "bonding": "shortest distance across 2.30 Å (Nb–O, the film's atom first); contacts within 1.17 times their covalent radii and 0.7 Å of both atoms' shortest: Nb–O 16.6 per nm² at 2.30 Å, As–Mo 4.1 per nm² at 2.48 Å, Nb–Mo 16.6 per nm² at 2.82 Å", "structure": {"cell_A": [[4.912, 0.0, 0.0], [0.0, 4.912, 0.0], [0.0, 0.0, 35.84]], "symbols": "Mo O O Mo O O Mo O O Mo O O Mo O O Mo O O Mo O O Mo O O Mo O O As Nb As Nb As Nb As Nb As Nb As Nb As Nb As Nb", "substrate_atoms": 27, "positions_from_the_learned_potential_A": [[4.91, 4.91, 7.1], [3.61, 3.61, 6.84], [1.31, 1.31, 6.85], [2.45, 2.45, 8.2], [3.82, 1.09, 8.25], [1.09, 3.82, 8.25], [0.0, 4.91, 9.54], [3.54, 3.53, 9.53], [1.38, 1.38, 9.53], [2.46, 2.45, 10.77], [3.85, 1.06, 10.95], [1.06, 3.85, 10.95], [0.0, 0.0, 12.36], [3.53, 3.53, 12.36], [1.38, 1.38, 12.36], [2.46, 2.46, 13.77], [3.82, 1.09, 13.66], [1.09, 3.82, 13.66], [0.0, 0.0, 14.89], [3.55, 3.55, 15.05], [1.36, 1.36, 15.04], [2.46, 2.45, 16.27], [3.88, 1.04, 16.37], [1.04, 3.88, 16.37], [0.0, 0.0, 17.82], [3.46, 3.46, 17.81], [1.46, 1.45, 17.81], [3.68, 1.23, 29.0], [3.68, 3.68, 28.08], [0.0, 2.46, 26.08], [2.46, 2.46, 25.12], [3.68, 3.68, 23.17], [3.69, 1.22, 22.21], [4.91, 0.0, 20.32], [2.46, 0.0, 19.28], [1.23, 3.68, 29.0], [1.23, 1.23, 28.08], [2.46, 0.0, 26.08], [0.0, 0.0, 25.12], [1.23, 1.23, 23.17], [1.23, 3.69, 22.2], [2.46, 2.46, 20.33], [0.01, 2.46, 19.28]], "relaxed_positions_A": [[4.91, 4.91, 7.1], [3.61, 3.61, 6.84], [1.31, 1.31, 6.85], [2.45, 2.45, 8.2], [3.82, 1.09, 8.25], [1.09, 3.82, 8.25], [0.0, 4.91, 9.54], [3.54, 3.53, 9.53], [1.38, 1.38, 9.53], [2.46, 2.45, 10.77], [3.85, 1.06, 10.95], [1.06, 3.85, 10.95], [0.0, 0.0, 12.36], [3.53, 3.53, 12.36], [1.38, 1.38, 12.36], [2.46, 2.46, 13.77], [3.82, 1.09, 13.65], [1.09, 3.82, 13.65], [-0.0, 0.0, 14.9], [3.55, 3.55, 15.03], [1.36, 1.36, 15.03], [2.46, 2.46, 16.28], [3.86, 1.05, 16.33], [1.05, 3.86, 16.33], [0.0, -0.0, 17.87], [3.48, 3.48, 17.78], [1.44, 1.44, 17.78], [3.68, 1.22, 29.04], [3.69, 3.68, 28.13], [0.0, 2.45, 26.13], [2.46, 2.46, 25.17], [3.69, 3.69, 23.21], [3.69, 1.23, 22.24], [4.91, -0.0, 20.34], [2.46, -0.0, 19.25], [1.23, 3.68, 29.04], [1.23, 1.23, 28.13], [2.46, -0.0, 26.13], [0.0, -0.0, 25.17], [1.23, 1.22, 23.21], [1.23, 3.69, 22.24], [2.46, 2.46, 20.3], [0.0, 2.46, 19.25]], "largest_force_eV_per_A": 0.06}, "notes_on_the_results": {"warnings": ["Alone, the slab of NbAs has rearranged, moving an atom of Nb by 2.1 Å. Its bare levels are that slab's, and the work is measured against it.", "The new slab is one more start, and not a search of the face's reconstructions, and the second joined cell is one more placing. A lower joined cell would have a higher work, and could have another line-up and dipole. The comparison with measurements had each search's own bare slabs and joined cell, so it doesn't test a work that is found this way."]}, "run_times": ["structure search with the learned potential PET-MAD and D3 (43 atoms): 122 s on 16 vCPUs (Intel Xeon).", "r²SCAN+rVV10 relaxation of a slab in our DFT code, 3 runs (16 to 43 atoms): 38 to 90 s each on 16 vCPUs (AMD EPYC, Intel Xeon).", "r²SCAN+rVV10 single point of a slab in our DFT code, 3 runs (16 to 43 atoms): 27 to 135 s each on 16 vCPUs (AMD EPYC, Intel Xeon).", "r²SCAN+rVV10 single point of a slab in our DFT code, 2 runs (43 atoms): 57 to 128 s each on 16 vCPUs (AMD EPYC, Intel Xeon).", "r²SCAN+rVV10 single point of a slab in our DFT code, 3 runs (16 to 27 atoms): 46 to 94 s each on 8 vCPUs (Intel Xeon).", "r²SCAN+rVV10 relaxation of a slab in our DFT code, 2 runs (16 to 43 atoms): 39 to 143 s each on 8 vCPUs (AMD EPYC).", "search of a film's placings with the learned potential PET-MAD and D3 (43 atoms): 38 s on 16 vCPUs (Intel Xeon)."]}